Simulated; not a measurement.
{"formula": "AgCo2F12", "space_group": "P-1", "property": "magnetic ground state among collinear orders", "method": {"name": "r²SCAN+U+rVV10 (U = 2.3 eV on Co)", "program": "dft", "known_error": "On oxides and halides with a U in our tests, it told rightly whether a magnet has a net moment or is an antiferromagnet in 158 of 184, missed measured ordered moments by 0.3 μB on average, and gave an order to 10 of 11 that really have none. Its competing phases and elements may have used any of our builds. Put on one zero, their energies agreed within 0.13 meV per atom in nine of ten, but about one magnetic run in fifty ended in another state."}, "notes": ["The moments are spins alone, and a site's is that within a sphere whose radius is about 0.4 of its atom's shortest bond.", "A label such as F1 counts that element's sites, in the structure's order."], "caution": "Some of these results are doubtful; see the notes after them.", "structure": {"cell": {"a": 4.77, "b": 5.219, "c": 8.527, "alpha": 75.63, "beta": 89.27, "gamma": 62.56}, "sites": [["Ag", "1a", 0, 0, 0], ["Co", "2i", 0.2184, 0.5237, 0.7142], ["F", "2i", 0.1845, 0.2503, 0.2796], ["F", "2i", 0.1989, 0.2536, 0.9435], ["F", "2i", 0.1975, 0.261, 0.6302], ["F", "2i", 0.28, 0.741, 0.8748], ["F", "2i", 0.2974, 0.7469, 0.5526], ["F", "2i", 0.3514, 0.7173, 0.2037]], "relaxed_in": "r²SCAN+U+rVV10 (U = 2.3 eV on Co)", "starting_structure": "a guess, made by putting other elements into another crystal's structure, and relaxing or resizing it with learned potentials"}, "values": {"magnetic_order": "ferrimagnetic", "kind_of_order_is_decided_in_this_method": false, "net_moment_μB_per_formula_unit": 9.0, "magnetisation_T": 0.58, "site_moments_μB": {"Ag": -0.32, "Co": 3.14, "F1": 0.36, "F3": 0.39, "F5": 0.4}, "list_of_orders": [{"order": "parallel spins on Co with Ag opposed", "energy_meV_per_magnetic_atom": 0}, {"order": "spins opposed in none of the Co–Co pairs at 4.34 Å, all at 4.50 Å and all at 4.90 Å", "energy_meV_per_magnetic_atom": 1.0}, {"order": "spins opposed in all of the Co–Co pairs at 4.34 Å, none at 4.50 Å and all at 4.90 Å", "energy_meV_per_magnetic_atom": 6.1}, {"order": "spins opposed in none of the Co–Co pairs at 4.34 Å, all at 4.50 Å and none at 4.90 Å", "energy_meV_per_magnetic_atom": 7.2}]}, "ground_state": {"method": "r²SCAN+U+rVV10", "program": "dft", "energy_above_hull_meV_per_atom": 49}, "notes_on_the_results": {"notes": ["By their coarse meshes of k-points, the list's energies can be several meV off.", "The magnetic order is undecided, since the lowest states are too close to rank with confidence. One of them has opposed spins and no net moment, and the values are for another. The pairs that F bridges at over 140° are Ag–F–Co at 3.85 Å (149°), all opposed.", "This is the lowest state found from 27 collinear starts. The list's distances and energies, per Co, are from rougher runs with fewer k-points, on one structure close to the final one. With the two compared states relaxed and with the full k-points, the best other state whose large spins aren't parallel lies 0.4 meV per Co higher. The gap depends on the order: in r²SCAN+U+rVV10 and on the same k-points, another state, with opposed spins and no net moment, has a gap that is 0.07 eV wider. The list leaves out further states, from +69 up.", "The crystal has moments on Ag, which has no U, and in our tests on such compounds the gap in r²SCAN+U+rVV10 was typically a third of HSE06's."]}}